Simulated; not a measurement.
{"formula": "C13H14Cl2N2Pb", "space_group": "P2_1/m", "property": "band gap under pressure", "method": {"name": "r²SCAN+rVV10, from cells of slightly less and more volume with the shape and atoms relaxed, at 0 K", "program": "dft", "known_error": "In our tests of r²SCAN on nine mostly stiff crystals without moments, the gap's dE/d ln V was on average 1.0 eV from the measured one and its dE/dP 7 meV per GPa, though a soft crystal's error per GPa can be many times that."}, "notes": ["Its molecules, chains or layers are only weakly bound to one another, so the modulus, and any slope per GPa, is rough.", "The slopes leave out spin–orbit coupling, which can change them.", "The remaining notes are on the crystal's structure and ground state.", "Without spin–orbit coupling, the gap in r²SCAN+rVV10 of a halide of Tl or Pb is typically about 10% too narrow."], "caution": "The crystal's structure or ground state is in some doubt; see the notes after the results.", "structure": {"cell": {"a": 4.168, "b": 15.192, "c": 11.113, "beta": 101.97}, "sites": [["N", "4f", 0.1415, 0.0779, 0.2365], ["H", "2e", 0.0789, 0.25, 0.8318], ["H", "2e", 0.9031, 0.25, 0.672], ["H", "4f", 0.0919, 0.5747, 0.9456], ["H", "4f", 0.1002, 0.5753, 0.4515], ["H", "4f", 0.3861, 0.1702, 0.6299], ["H", "4f", 0.3612, 0.0706, 0.9309], ["H", "4f", 0.3535, 0.0701, 0.4209], ["H", "4f", 0.5637, 0.1695, 0.7892], ["Pb", "2e", 0.2553, 0.25, 0.2272], ["C", "2e", 0.1342, 0.25, 0.7396], ["C", "4f", 0.0521, 0.5387, 0.8595], ["C", "4f", 0.0533, 0.544, 0.3617], ["C", "4f", 0.158, 0.0838, 0.7371], ["C", "4f", 0.2033, 0.0415, 0.8507], ["C", "4f", 0.1953, 0.0362, 0.3448], ["C", "4f", 0.3316, 0.1678, 0.7221], ["Cl", "2e", 0.6672, 0.25, 0.0407], ["Cl", "2e", 0.8634, 0.25, 0.4124]], "relaxed_in": "r²SCAN+rVV10", "starting_structure": "a measured one from the Crystallography Open Database"}, "values": {"gap_slope_with_pressure_meV_per_GPa": -136, "gap_slope_with_log_volume_eV": 2.02, "least_direct_gap_slope_with_log_volume_eV": 1.9, "hydrostatic_bulk_modulus_GPa": 14.8}, "ground_state": {"method": "r²SCAN+rVV10", "program": "dft", "energy_above_hull_meV_per_atom": 153, "band_gap_eV": 3.22, "band_gap_with_spin_orbit_eV": 3.16, "magnetic_order": "none"}, "notes_on_the_results": {"notes": ["With 2% less and more volume (steps of 0.02 in ln V), and the shape and atoms relaxed, the pressure changes by +0.32 and −0.27 GPa, which is a bulk modulus of 14.8 GPa. Each 1% of volume changes a by 0.43%, b by 0.15% and c by 0.48%, and the angles too.", "The r²SCAN+rVV10 gap changes by −42 meV when squeezed and by +39 meV when stretched, so dE/d ln V is 2.02 eV and dE/dP is −136.5 meV per GPa.", "The least direct gap changes by −39 meV when squeezed and by +37 meV when stretched, so its dE/d ln V is 1.90 eV and its dE/dP is −128.4 meV per GPa.", "The remaining notes are on the crystal's structure and ground state.", "The crystal's relaxation moved far from the starting structure.", "Its volume ends 6% smaller than in the measured structure from which it began. The calculation leaves out thermal and zero-point expansion."]}, "run_times": {"this_property": ["r²SCAN+rVV10 relaxation in a fixed cell, 9 runs (64 atoms, 60 k-points): from 27 s (3 steps) to 89 s (7 steps) on 16 vCPUs (Intel Xeon), summing to 8.4 min.", "r²SCAN+rVV10 single point with band energies, 3 runs (64 atoms, bands at 39 k-points): from 23 s (16 k-points) to 29 s (20 k-points) on 16 vCPUs (Intel Xeon), summing to 79 s.", "Together these used 2.6 vCPU-hours."]}}